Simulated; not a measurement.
{"formula": "La3Au8Sn3", "space_group": "Immm", "property": "electric field gradients and quadrupole couplings", "method": {"name": "r²SCAN", "program": "dft", "known_error": "These runs use's own PAW data, which differ from the ground state's."}, "notes": ["The gradients are for atoms at rest. Vzz is the tensor's principal value of largest size. A coupling is the size of eQVzz/h, for the isotope's tabulated quadrupole moment Q (Stone, IAEA, INDC(NDS)-0833, 2021). A site's number counts its element's sites in the structure's order.", "Spin–orbit coupling is left out, which can move the gradients at and beside Au and Sn. In our tests it moved some heavy elements' by next to nothing, and Bi's in Bi₂Se₃ by over half."], "caution": "Some of these results are doubtful; see the notes after them.", "values": {"sites": {"La1": {"Vzz_1e21_V_per_m2": -3.04, "asymmetry": 0.3, "isotope": "139La", "quadrupole_coupling_size_MHz": 15.1, "highest_NQR_line_MHz": 3.21}, "La2": {"Vzz_1e21_V_per_m2": -7.24, "asymmetry": 0.78, "isotope": "139La", "quadrupole_coupling_size_MHz": 36.0, "highest_NQR_line_MHz": 7.22}, "Au1": {"Vzz_1e21_V_per_m2": 7.08, "asymmetry": 0.8, "Vzz_axis": "at 70° to its shortest bond (to Au)", "isotope": "197Au", "quadrupole_coupling_size_MHz": 93.6, "highest_NQR_line_MHz": 51.6}, "Au2": {"Vzz_1e21_V_per_m2": -15.9, "asymmetry": 0.19, "Vzz_axis": "at 20° to its shortest bond (to Au)", "isotope": "197Au", "quadrupole_coupling_size_MHz": 210, "highest_NQR_line_MHz": 106}, "Sn1": {"Vzz_1e21_V_per_m2": -21.6, "asymmetry": 0.04}, "Sn2": {"Vzz_1e21_V_per_m2": 14.2, "asymmetry": 0.18}}}, "structure": {"cell": {"a": 4.644, "b": 10.083, "c": 13.838}, "sites": [["La", "2a", 0, 0, 0], ["La", "4i", 0, 0, 0.2999], ["Au", "8l", 0, 0.2849, 0.1381], ["Au", "8l", 0, 0.3662, 0.3344], ["Sn", "2d", 0.5, 0, 0.5], ["Sn", "4h", 0, 0.218, 0.5]], "relaxed_in": "r²SCAN", "starting_structure": "a calculated one from the Alexandria database"}, "ground_state": {"method": "r²SCAN", "program": "dft", "energy_above_hull_meV_per_atom": 58, "magnetic_order": "none"}, "notes_on_the_results": {"notes": ["By Löwdin's projections in the DFT code, Au1's d orbitals hold 9.68 electrons, and dxy + dx²−y² − (dxz + dyz)/2 − dz² is 0.00, with z along the axis of Vzz; Au2's d orbitals hold 9.65 electrons, and dxy + dx²−y² − (dxz + dyz)/2 − dz² is +0.01, with z along the axis of Vzz. These counts move charge from anions to cations, so they compare only between sites with like neighbours, and to about 0.03 electron. A positive imbalance makes Vzz more positive, but uneven p orbitals, which aren't counted, often outweigh it.", "The gradient at Au1 and Au2 is less sure than the known error says. Those of linear gold(I) were 11 to 38% too small, and those of square-planar gold(III) up to 1.9 mm/s off, most of all where the measured one is near zero.", "At La1, La2, Sn1 and Sn2, a coarser mesh of k-points may change the gradient by up to a quarter, or by 0.04 × 10²¹ V/m² where it is small.", "Where the asymmetry is near 1, Vzz's sign and axis say little.", "The remaining notes are on the crystal's structure and ground state.", "Another structure of this formula, one from Alexandria in space group C2/m, lies 48 meV per atom below the crystal."]}, "run_times": {"this_property": ["r²SCAN single point with electric field gradients (14 atoms, 675 k-points): 4.8 min on 4 vCPUs (Intel Xeon).", "r²SCAN single point with electric field gradients on a coarser k-mesh as a check (14 atoms, 288 k-points): 55 s on 4 vCPUs (Intel Xeon).", "r²SCAN single point (14 atoms, 288 k-points): 26 s on 16 vCPUs (Intel Xeon).", "Together these used 30 vCPU-minutes."]}}